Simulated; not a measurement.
{"formula": "Cu2FeCrO4", "space_group": "P-3m1", "property": "band gap", "method": {"name": "HSE06, without phonons or spin–orbit coupling", "program": "dft", "known_error": "In our tests on 44 magnetic insulators of 3d metals, HSE06 missed the measured gap, mostly an edge of absorption, by 0.7 eV on average, and was usually too wide."}, "notes": ["Coordinates of k are in the reciprocal axes of the conventional cell.", "The remaining notes are on the crystal's structure and ground state.", "r²SCAN binds monovalent Cu in oxides too weakly against divalent Cu and the metal, by about 0.1 eV for each Cu atom in our test against measurement. So it makes Cu₂O unstable against CuO and Cu, though the real one is stable.", "r²SCAN+U can choose the wrong magnetic order, or give one to a crystal that really has none."], "caution": "The crystal's structure or ground state is in some doubt; see the notes after the results.", "structure": {"cell": {"a": 3.012, "c": 11.391}, "sites": [["Cu", "2d", "1/3", "2/3", 0.2522], ["Fe", "1a", 0, 0, 0], ["Cr", "1b", 0, 0, 0.5], ["O", "2d", "1/3", "2/3", 0.0918], ["O", "2d", "1/3", "2/3", 0.4132]], "relaxed_in": "r²SCAN+U (U = 2.5 eV on Fe and 1 eV on Cr)", "starting_structure": "a calculated one from the Open Quantum Materials Database"}, "values": {"band_gap_eV": 1.75, "gap_type": "direct", "valence_top_at": "L", "conduction_bottom_at": "L", "least_direct_gap_eV": 1.75, "sizes_of_the_largest_moments_within_atomic_spheres_μB": {"Fe": 4.05, "Cr": 2.5, "O": 0.28}}, "ground_state": {"method": "r²SCAN+U", "program": "dft", "energy_above_hull_meV_per_atom": 8, "band_gap_eV": 0.94, "magnetic_order": "ferrimagnetic", "kind_of_order_is_decided_in_this_method": false}, "notes_on_the_results": {"notes": ["Both edges belong to the minority spin.", "The valence bands are as high at a point near k = (0.43, 0.14, 0.5), to within 0.01 eV.", "The conduction bands are as low at M, to within 0.01 eV.", "The remaining notes are on the crystal's structure and ground state.", "The magnetic order is undecided, since the lowest states are too close to rank with confidence.", "The gap depends on the order: in r²SCAN+U and on the same k-points, another state, with a net moment of 3.0 μB per formula unit, has a gap that is 0.20 eV wider."]}, "run_times": {"this_property": ["HSE06 single point with band energies (8 atoms, 98 k-points, bands at 4 k-points, spin-polarised): 25 s on 16 vCPUs (AMD EPYC)."]}}